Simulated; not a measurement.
{"formula": "MgHfPt2", "space_group": "Fm-3m", "property": "relaxed structure and formation energy", "method": {"name": "r²SCAN", "program": "our DFT code", "known_error": "On alloys and other crystals with few anions or none in our tests, it missed measured formation enthalpies by 0.05 eV per atom and volumes by 1.5% on average. Its competing phases and elements may have used any of our builds. Put on one zero, their energies agreed within 0.13 meV per atom in nine of ten, but about one magnetic run in fifty ended in another state."}, "notes": ["A learned potential took the relaxation's first steps, and DFT finished it. No distortion of lower symmetry was looked for, except any that an order of spins or orbitals brings, so the crystal may be unstable against one.", "The values with spin–orbit coupling rest on a further run, with no atom moved. All the others leave it out. In our tests on six compounds, our DFT code and VASP differed by 0.01 eV per atom on average in the coupling's effect on the formation energy.", "In our tests the cohesive energies of 22 transition metals missed by 0.4 eV per atom on average, and a compound carries its elements' errors in proportion.", "The states at the Fermi level are averaged over about 0.1 eV.", "The formation energy is relative to hcp Mg, hcp Hf and fcc Pt.", "Our list of phases has no other structure of this formula, so none was compared.", "The relaxed crystal is itself among the listed phases, one from the Materials Project."], "values": {"formation_energy_eV_per_atom": -1.057, "energy_above_hull_meV_per_atom": 14, "cohesive_energy_eV_per_atom": 5.92, "band_gap_eV": 0.0, "states_at_fermi_level_per_eV_per_atom": 0.44, "unenhanced_sommerfeld_coefficient_mJ_per_K2_per_mol_of_atoms": 1.04, "density_g_per_cm3": 14.48, "volume_Å3_per_atom": 17.0, "magnetic_order": "none", "formation_energy_with_spin_orbit_eV_per_atom": -1.032, "band_gap_with_spin_orbit_eV": 0.0, "states_at_fermi_level_with_spin_orbit_per_eV_per_atom": 0.45, "dimensions_of_bonding": 3, "is_polar": false, "nearest_neighbours_Å": {"Hf–Pt": 2.81, "Mg–Pt": 2.81}, "neighbours": {"Mg": "8 Pt at 2.81 Å and 6 Hf at 3.24 Å", "Hf": "8 Pt at 2.81 Å and 6 Mg at 3.24 Å", "Pt": "4 Mg at 2.81 Å, 4 Hf at 2.81 Å and 6 Pt at 3.24 Å"}, "lowest_mixture_of_other_formulas": [{"formula": "Mg3HfPt4", "space_group": "Pmma", "share_of_atoms": 0.667, "formation_energy_eV_per_atom": -0.997, "structure_is_from": "Alexandria"}, {"formula": "HfPt", "space_group": "Cmcm", "share_of_atoms": 0.333, "formation_energy_eV_per_atom": -1.221, "structure_is_from": "the Materials Project"}], "energy_above_that_mixture_meV_per_atom": 14}, "structure": {"cell": {"a": 6.479}, "sites": [["Mg", "4a", 0, 0, 0], ["Hf", "4b", 0.5, 0.5, 0.5], ["Pt", "8c", 0.25, 0.25, 0.25]], "relaxed_in": "r²SCAN", "before_relaxation": {"source": "a calculated one from the Alexandria database", "space_group": "Fm-3m", "cell": {"a": 6.519}, "sites": [["Mg", "4a", 0, 0, 0], ["Hf", "4b", 0.5, 0.5, 0.5], ["Pt", "8c", 0.25, 0.25, 0.25]]}}, "notes_on_the_results": {"notes": ["The hull is built from a list of measured and predicted phases of these elements, in the same method. Most of those were relaxed by a learned potential and then loosely by DFT, which in a few left the potential's cell as it was. Where a further search of such a phase's structure and magnetic order ended lower and lowers the hull, that result counts.", "No lower state came from starting with parallel spins."]}, "run_times": {"relaxation_and_ground_state": ["The learned potential PET-MAD, first guess at the structure, which DFT may not use (4 atoms): 18 s on 4 vCPUs (AMD EPYC).", "Our DFT code, r²SCAN single point, 4 runs (4 atoms): from 5 s (5×5×5 k-mesh, spin-polarised) to 7 s (8×8×8 k-mesh, spin-polarised, light settings) on 4 vCPUs (AMD EPYC), summing to 24 s.", "Our DFT code, r²SCAN relaxation, 2 runs (4 atoms): 10 s (8×8×8 k-mesh, 4 steps) and 18 s (15×15×15 k-mesh, 5 steps) on 4 vCPUs (AMD EPYC).", "Our DFT code, r²SCAN single point with band energies (4 atoms, 9×9×9 k-mesh, bands at 108 k-points): 8 s on 4 vCPUs (AMD EPYC).", "Our DFT code, r²SCAN single point with density of states (4 atoms, 2,000 k-points): 10 s on 4 vCPUs (AMD EPYC).", "Our DFT code, r²SCAN+SOC single point with density of states (4 atoms, 2,000 k-points): 9 s on 16 vCPUs (AMD EPYC).", "Together these used 8.3 vCPU-minutes."]}}